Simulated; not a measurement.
{"formula": "Hf6Ni16Si7", "space_group": "Fm-3m", "property": "electric field gradients and quadrupole couplings", "method": {"name": "r²SCAN", "program": "our DFT code", "known_error": "In our tests on 74 crystals, 83 quadrupole couplings of various elements lay typically 10% from the measured ones, and within 25% four times in five, though small ones can be far off."}, "notes": ["The gradients are for atoms at rest. Vzz is the tensor's principal value of largest size. A coupling is the size of eQVzz/h, for the isotope's tabulated quadrupole moment Q (Stone, IAEA, INDC(NDS)-0833, 2021). A site's number counts its element's sites in the structure's order.", "Spin–orbit coupling is left out, which can move the gradients at and beside Hf. In our tests it moved some heavy elements' by next to nothing, and Bi's in Bi₂Se₃ by over half."], "caution": "Some of these results are doubtful; see the notes after them.", "values": {"sites": {"Hf": {"Vzz_1e21_V_per_m2": 13.8, "asymmetry": 0.0, "Vzz_axis": "along ⟨100⟩", "isotope": "177Hf", "quadrupole_coupling_size_MHz": 1126, "highest_NQR_line_MHz": 241}, "Ni1": {"Vzz_1e21_V_per_m2": -0.78, "asymmetry": 0.0, "isotope": "61Ni", "quadrupole_coupling_size_MHz": 3.07, "highest_NQR_line_MHz": 1.54}, "Ni2": {"Vzz_1e21_V_per_m2": 0.27, "asymmetry": 0.0, "isotope": "61Ni", "quadrupole_coupling_size_MHz": 1.05, "highest_NQR_line_MHz": 0.527}, "Si1": {"Vzz_1e21_V_per_m2": 0.0}, "Si2": {"Vzz_1e21_V_per_m2": -1.75, "asymmetry": 0.94}}}, "structure": {"cell": {"a": 11.322}, "sites": [["Hf", "24e", 0.294, 0, 0], ["Ni", "32f", 0.1182, 0.1182, 0.1182], ["Ni", "32f", 0.3313, 0.3313, 0.3313], ["Si", "4a", 0, 0, 0], ["Si", "24d", 0, 0.25, 0.25]], "relaxed_in": "r²SCAN", "starting_structure": "a calculated one from the Materials Project"}, "ground_state": {"method": "r²SCAN", "program": "our DFT code", "energy_above_hull_meV_per_atom": 0, "magnetic_order": "none"}, "notes_on_the_results": {"notes": ["Among the atoms of Hf, Vzz lies along 3 different directions.", "The gradient at Ni1 and Ni2 is less sure than the known error says. In our repeats of gradients over 0.3 × 10²¹ V/m² that passed our other checks, our DFT code's and VASP's sizes differed by over a quarter at 17 of 48 sites of Ni and 12 of 44 of Ir, against 4% of all others.", "At Ni1, Ni2 and Si2, a coarser mesh of k-points may change the gradient by up to a quarter, or by 0.04 × 10²¹ V/m² where it is small.", "Where the asymmetry is near 1, Vzz's sign and axis say little."]}, "run_times": {"this_property": ["Our DFT code, r²SCAN single point with electric field gradients (29 atoms, 7×7×7 k-mesh): 19 s on 16 vCPUs (AMD EPYC).", "Our DFT code, r²SCAN single point with electric field gradients (29 atoms, 5×5×5 k-mesh): 27 s on 4 vCPUs (AMD EPYC).", "Together these used 6.9 vCPU-minutes."]}}